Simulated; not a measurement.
{"property": "charge levels of a point defect", "host": "zinc-blende BAs", "formula": "BAs", "space_group": "F-43m", "defect": "a vacancy of B", "symbol": "v_B", "method": "The defects' values and the gaps are calculated by DFT, and not measured. The main ones are the hybrid HSE06's, with r²SCAN's beside them where those were obtained. The program is the DFT code, a plane-wave PAW code, at 420 eV, with one mean-value k-point in each supercell. In every functional the cell is held at r²SCAN's lattice, and the host's sites and the distances between them are r²SCAN's. At each charge r²SCAN relaxed many starts in the small cell (sites, bonds made or broken, spins and random moves), and the best of those in the main cell. HSE06 then relaxed the best few at the charges that might be stable, with further starts where a carrier might settle on one atom. In the main cell the lowest states' energies add r²SCAN's change from that k-point to a 2×2×2 mesh. Charged cells have Kumagai and Oba's correction (Phys. Rev. B 89, 195205), by our own code, with the static permittivity. Band edges are the perfect crystal's in the same functional, a hybrid's from a coarse mesh plus r²SCAN's change to a fine one, and they aren't shifted to the measured gap. As a check of the size, r²SCAN's lowest structures were relaxed again in the large cell. There is no spin–orbit coupling, dispersion term or vibrational energy. Each run's spin is collinear and fixed. Open shells with no net spin were tried only on dangling bonds in a covalent crystal, or where some moments had turned over by themselves. Holes on separate anions were mostly tried only with parallel spins, so their net spin is undecided.", "known_error": "Against 60 measured levels of pairs, most of them in Si and none a deep one in an oxide, this method's HSE06 missed by 0.09 eV on average and by at most 0.42, so close levels or spins may be in the wrong order, and 14 of the 60 came out metastable or at or beyond a band's edge. Against 18 measured binding energies HSE06 missed by 0.21 eV on average and by at most 0.74, nearly always binding too strongly. Other functionals' values weren't checked against measurements. Levels in wide-gap oxides and nitrides are probably less sure, since they move with the share of exact exchange. The large cell moved about 95% of r²SCAN's levels and bindings by 0.09 eV or less, though it tends to move a layered host's further. Searching 61 defects again, with three times the random moves, found a lower state in HSE06 for 5 of them, by 0.2 to 0.5 eV, and at 7 of 183 stable charges.", "definitions": "Each charge has the lowest sites, shape and spin that were found for it, so a level may join states on unlike sites. Levels are thermodynamic. Stable charges, structures and unlabelled values are HSE06's. A level at or just beyond an edge is of a localised state, and may lie inside the real gap, above all where HSE06's is too narrow. Another functional's values are for the same charges, from its own valence band, and may lie outside its own gap. They're left out where no such state was obtained in it, or its lowest isn't counted. A state isn't counted if a carrier has over 30% of its weight spread on the far half of the atoms, so shallow, hydrogen-like levels are missing, and such a donor or acceptor shows as charged across the gap. Nor is one in which the host breaks down at an extreme charge, by joining its anions with more holes than the parts bring or by further atoms leaving their sites, though most that have a milder charge's shape do count, as do most pairs with v_O at +2. Such states weren't searched in full. A state's energy is its cell's less the perfect cell's, with its electrons exchanged at the valence band's top and no reservoir for its atoms. Its nearest atoms are in Å from its middle. An atom's moment is the spin in its share of the cell, which can be a neighbour's dangling bond's. A small v is a vacancy.", "notes_with_values_in_HSE06_unless_they_name_another_method": ["Some of these results are doubtful; see the notes after them."], "band_gap_eV": {"HSE06": 1.83, "r2SCAN": 1.38}, "stable_charges_in_HSE06": [0, -1, -2, -3], "charge_transition_levels": [{"transition": "(0/-1)", "above_valence_band_eV": {"HSE06": 0.76, "r2SCAN": 0.48, "r2SCAN_in_the_large_cell": 0.46}, "below_conduction_band_in_HSE06_eV": 1.07}, {"transition": "(-1/-2)", "above_valence_band_eV": {"HSE06": 1.13, "r2SCAN": 0.86, "r2SCAN_in_the_large_cell": 0.89}, "below_conduction_band_in_HSE06_eV": 0.7}, {"transition": "(-2/-3)", "above_valence_band_eV": {"HSE06": 1.55, "r2SCAN": 1.31, "r2SCAN_in_the_large_cell": 1.31}, "below_conduction_band_in_HSE06_eV": 0.28}], "levels_at_or_just_beyond_an_edge_in_HSE06": [{"transition": "(+1/0)", "above_valence_band_eV": {"HSE06": -0.03, "r2SCAN": -0.1, "r2SCAN_in_the_large_cell": -0.04}, "below_conduction_band_in_HSE06_eV": 1.86}], "states": [{"method": "HSE06, with r²SCAN's change to the finer mesh in its energy", "charge": 3, "stable_for_fermi_levels_eV": null, "net_spin_μB": 0, "structure": "A 4-fold site of B is empty.", "energy_eV": {"HSE06": 160.205}, "of_which_Kumagai_Oba_correction_eV": 0.842}, {"method": "HSE06, with r²SCAN's change to the finer mesh in its energy", "charge": 2, "stable_for_fermi_levels_eV": null, "net_spin_μB": 1, "structure": "A 4-fold site of B is empty. Its largest moments, in μB, are 0.47 on As.", "energy_eV": {"HSE06": 159.558}, "of_which_Kumagai_Oba_correction_eV": 0.323}, {"method": "HSE06, with r²SCAN's change to the finer mesh in its energy", "charge": 1, "stable_for_fermi_levels_eV": null, "net_spin_μB": 2, "structure": "A 4-fold site of B is empty. Its largest moments, in μB, are 0.46 on As, 0.35 on As and 0.34 on As.", "energy_eV": {"HSE06": 159.292}, "of_which_Kumagai_Oba_correction_eV": 0.054}, {"method": "HSE06, with r²SCAN's change to the finer mesh in its energy", "charge": 0, "stable_for_fermi_levels_eV": [0.0, 0.76], "net_spin_μB": 3, "structure": "A 4-fold site of B is empty. Its largest moments, in μB, are 0.44 on As, 0.40 on As, 0.40 on As and 0.40 on As.", "energy_eV": {"HSE06": 159.258}, "of_which_Kumagai_Oba_correction_eV": 0, "nearest_atoms": ["As -1.20 1.20 -1.20", "As 1.20 -1.20 -1.20", "As 1.20 1.20 1.20", "As -1.20 -1.20 1.20"], "next_state_found": {"method": "HSE06, with r²SCAN's change to the finer mesh in its energy", "higher_by_eV": {"HSE06": 0.14}, "net_spin_μB": 1, "structure": "A 4-fold site of B is empty. Its largest moments, in μB, are -0.41 on As, 0.34 on As, 0.34 on As and 0.29 on As. With opposed moments it may be a broken-symmetry stand-in, in which case the true spin state and the gaps to other spins may differ."}}, {"method": "HSE06, with r²SCAN's change to the finer mesh in its energy", "charge": -1, "stable_for_fermi_levels_eV": [0.76, 1.13], "net_spin_μB": 2, "structure": "A 4-fold site of B is empty. Its largest moments, in μB, are 0.36 on As, 0.36 on As and 0.34 on As.", "energy_eV": {"HSE06": 160.015}, "of_which_Kumagai_Oba_correction_eV": 0.196, "nearest_atoms": ["As -1.16 -1.16 1.15", "As 1.20 1.20 1.14", "As -1.15 1.20 -1.20", "As 1.20 -1.15 -1.20"], "next_state_found": {"method": "HSE06, with r²SCAN's change to the finer mesh in its energy", "higher_by_eV": {"HSE06": 0.1}, "net_spin_μB": 0, "structure": "A 4-fold site of B is empty."}}, {"method": "HSE06, with r²SCAN's change to the finer mesh in its energy", "charge": -2, "stable_for_fermi_levels_eV": [1.13, 1.55], "net_spin_μB": 1, "structure": "A 4-fold site of B is empty. Its largest moments, in μB, are 0.34 on As and 0.10 on As.", "energy_eV": {"HSE06": 161.14}, "of_which_Kumagai_Oba_correction_eV": 0.661, "nearest_atoms": ["As -1.15 -1.15 1.15", "As 1.20 -1.14 -1.12", "As -1.14 1.20 -1.11", "As 1.17 1.18 1.13"]}, {"method": "HSE06, with r²SCAN's change to the finer mesh in its energy", "charge": -3, "stable_for_fermi_levels_eV": [1.55, 1.83], "net_spin_μB": 0, "structure": "A 4-fold site of B is empty.", "energy_eV": {"HSE06": 162.689}, "of_which_Kumagai_Oba_correction_eV": 1.4, "nearest_atoms": ["As -1.14 -1.14 1.14", "As 1.14 -1.15 -1.14", "As 1.14 1.14 1.15", "As -1.15 1.14 -1.14"]}], "search": {"charges_tried": [-5, -4, -3, -2, -1, 0, 1, 2, 3], "r2SCAN_relaxations_in_the_small_cell": 460, "r2SCAN_relaxations_in_the_main_cell": 52, "HSE06_relaxations": 10}, "host_crystal": {"lattice": "relaxed in r²SCAN", "primitive_cell_Å": ["2.3919 -2.3919 0.0000", "-2.3919 0.0000 -2.3919", "2.3919 2.3919 0.0000"], "atoms_Å": ["B 0.0000 0.0000 0.0000", "As 1.1960 -1.1960 -1.1960"], "static_permittivity_in_r2SCAN_xx_yy_zz": [9.4, 9.4, 9.4], "supercells": {"small": {"atoms": 64, "nearest_image_Å": 9.6}, "main": {"atoms": 216, "nearest_image_Å": 14.4, "matrix": [[-3, 0, 3], [-3, 0, -3], [-3, -6, -3]], "k_point": [0.23, -0.23, -0.25]}, "large": {"atoms": 512, "nearest_image_Å": 19.1}}}, "notes_on_the_results": {"notes_with_values_in_HSE06_unless_they_name_another_method": ["v_B(-1) has another spin within 0.1 eV, so its spin is undecided."]}, "run_times": ["search of many r²SCAN relaxations, four at a time, in the small cell, 9 runs (63 atoms): 305 to 1,212 s each on 16 vCPUs (AMD EPYC).", "r²SCAN relaxation, in the main cell, 53 runs: 4 to 14 s each on one H100.", "HSE06 band edges, in the primitive cell (2 atoms): 8 s on 32 vCPUs (AMD EPYC).", "r²SCAN band edges, in the primitive cell, 2 runs (2 atoms): 6 to 22 s each on 32 vCPUs (AMD EPYC).", "HSE06 relaxation, in the main cell, 11 runs: 8 to 24 s each on one H100.", "r²SCAN single point, in the main cell on 2×2×2 k-points, 25 runs: 6 to 11 s each on one H100.", "r²SCAN single point, in the main cell, 10 runs: 4 to 5 s each on one H100.", "r²SCAN relaxation, in the large cell, 7 runs: 9 to 34 s each on one H100."]}